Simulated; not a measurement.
{"step": "CH4* → CH3* + H*", "covered_by": "CH3C*, 6 in the cell, or 5.8 a nm²", "face": "Ir(111)", "about": "Part of a network of reactions for the thermal atomic layer deposition of Ir on itself. The slab was cut from the crystal at rev-vdW-DF2's lattice (a = 3.859 Å), and is 11.1 Å thick, with its lowest 67% of atoms held. In rev-vdW-DF2's tests of this slab with Cl, CO and an adatom, a finer k-mesh than the energies' moved an energy of adsorption by up to 0.02 eV (1.0%), a wider cell (where the site was the same) by 0.05 eV (2.3%), and more held layers by 0.06 eV (2.9%), where the percentages are of those energies' mean size.", "method": "Plane-wave PAW DFT in our DFT code. rev-vdW-DF2 made the structures and vibrations, from starts that learned potentials proposed, and r²SCAN+rVV10, optB88-vdW and RPBE are single points on those structures. optB88-vdW is close kin to rev-vdW-DF2, so their agreement shows little. RPBE has no dispersion, so it binds large fragments too weakly, to the slab and to each other. A star marks what is adsorbed. Energies are electronic, with no zero-point energy unless they say so. PET-MAD ran with D3 dispersion. The slab is Ir96, with its lowest 64 atoms held, in a cell of 1.03 nm² by 30 Å, with a dipole correction. Its k-mesh is 2×2 shifted for structures and 3×3 shifted for energies, which are extrapolated from a Gaussian smearing of 0.2 eV. Each energy had a search for lower electronic states. rev-vdW-DF2's also tested for a magnet, and the other methods have spin only where it found one. In a bond or a structure the slab's atoms are marked (s) and the layer's (l), and z is from the slab's highest atom under the layer alone. Atoms count as bonded within 1.22 times the sum of their covalent radii plus 0.1 Å, and hollows of different stacking aren't told apart. Wavenumbers are with the slab held still, so by the reduced mass the stretch of a bond to one of its atoms is too low, by up to about half where that atom is much the lighter. The layer is held still too, so the stretch of a heavy atom's bond to one of its light atoms can be several times too low. The layer's copies are spectators, and whatever the equation names is added to them. Every structure has that same count, which stay whole on the slab but are arranged anew, and its energy is taken against the layer alone, as its own search arranged it, which needn't be the lowest way. What is added can squeeze the spectators into the rest of a small cell, which can cost more than on a wide face at this coverage. Only a metal atom that is added, bare or in a complex, may bond to spectators, and not if one of its ligands is their like. Any other bond to one counts as another species, and so as another step. Whether such a layer would form, or last at a process's temperature, isn't tested here. Each reactant and product is at its lowest found, in a cell of its own with the whole layer.", "the_layer_alone_in_rev-vdW-DF2": {"copies_by_their_bonds": {"C to 3 Ir": 6}}, "search": "The learned potential PET-MAD began 18 scans and 40 guesses with the bonds half made, tried tops in 112 further arrangements of the spectators, and refined the lowest. DFT tried 3 of its lowest paths, and a lower one may exist. Moves between sites, of the spectators too, are taken to be faster than the step.", "known_errors": ["Against 15 barriers of small molecules on Ru, Rh, Ir and NiAl, derived from measurements (three are those of functionals that match molecular beams, one of them RPBE), the mean absolute error was 0.41 eV (46% of the mean size) in rev-vdW-DF2, 0.50 (55%) in r²SCAN+rVV10, 0.35 (39%) in optB88-vdW and 0.16 (18%) in RPBE. On average rev-vdW-DF2 put the 7 from the gas 0.56 eV (77%) too low, the 5 splittings on the surface 0.29 eV (31%) too low and the 3 recombinations 0.28 eV (22%) too high. In rev-vdW-DF2, 29 differences between them of over 0.2 eV (0.87 on average) were 58% off, and 86% had the right sign. So rev-vdW-DF2 missed our pass mark (0.2 eV and 25%, with differences under 50% off and 85% right in sign). RPBE met it. Trends between faces are barely tested. No measured case had a halogen, a precursor or a large ligand, or was on Mo or a silicide.", "That check is of clean faces. Among spectators only two values were checked, water's binding among O on Ru and CO's barrier to burning among O on Rh (with 0.44 of a layer, against the measured 0.5), and the mean absolute error was 0.18 eV (20% of the mean size) in rev-vdW-DF2, 0.33 (37%) in r²SCAN+rVV10, 0.18 (21%) in optB88-vdW and 0.27 (30%) in RPBE. These are too few for a pass.", "A lower arrangement may exist. A fragment that is no step's reactant has seldom had such a start.", "Of 161 random states and tops on covered faces, a search twice as long from another seed found one lower by over 0.1 eV for 29 (18%), by 1.12 eV at most, and only a higher one for 25. It found one for 1 of the 2 that had none.", "In 14 random cases with no spin in the narrower cells, VASP's r²SCAN+rVV10 gave the saddles' heights over their two ends within 0.008 eV of this program's on average (1.0% of their mean size), and 0.04 eV at worst."], "outcome": "The top is a saddle that was converged on DFT's forces, with a negative curvature along its mode. DFT relaxations from its two sides gave the structures before and after it. Those could stop at 0.05 eV/Å, so either may be a shelf and no true minimum.", "top_above_the_reactants_eV": {"covered": {"rev-vdW-DF2": 0.96, "r²SCAN+rVV10": 0.88, "optB88-vdW": 1.1, "RPBE": 1.36, "range": "0.48 eV, 45% of their mean size (0.22 eV without RPBE)"}, "clean": {"rev-vdW-DF2": 0.58, "r²SCAN+rVV10": 0.5, "optB88-vdW": 0.69, "RPBE": 0.91}}, "top_above_the_free_molecule_eV": {"covered": {"rev-vdW-DF2": 0.74, "r²SCAN+rVV10": 0.62, "optB88-vdW": 0.8, "RPBE": 1.49, "range": "0.87 eV, 95% of their mean size (0.18 eV without RPBE)", "signs": "agree"}, "clean": {"rev-vdW-DF2": 0.45, "r²SCAN+rVV10": 0.31, "optB88-vdW": 0.51, "RPBE": 1.0}}, "top_above_the_products_eV": {"covered": {"rev-vdW-DF2": 0.81, "r²SCAN+rVV10": 0.87, "optB88-vdW": 0.84, "RPBE": 0.7, "range": "0.17 eV, 21% of their mean size (0.06 eV without RPBE)"}, "clean": {"rev-vdW-DF2": 0.71, "r²SCAN+rVV10": 0.75, "optB88-vdW": 0.77, "RPBE": 0.69}}, "reaction_energy_eV": {"covered": {"rev-vdW-DF2": 0.16, "r²SCAN+rVV10": 0.0, "optB88-vdW": 0.25, "RPBE": 0.66, "range": "0.66 eV, 247% of their mean size (0.25 eV without RPBE)", "signs": "too near zero to tell"}, "clean": {"rev-vdW-DF2": -0.13, "r²SCAN+rVV10": -0.25, "optB88-vdW": -0.08, "RPBE": 0.22}}, "rise_of_the_top_from_the_clean_face_eV": {"rev-vdW-DF2": 0.3, "r²SCAN+rVV10": 0.3, "optB88-vdW": 0.29, "RPBE": 0.49, "range": "0.20 eV, 58% of their mean size (0.01 eV without RPBE)", "signs": "agree"}, "rates": {"about": "By transition-state theory, at kT/h over the highest in free energy of the top and the two sides, with no tunnelling, diffusion or count of equivalent paths. Where two fragments meet, a constant is per site, and is to be multiplied by both coverages. The adsorbate's atoms vibrate harmonically on a rigid slab, with imaginary modes and those under 50 cm⁻¹ raised to that, which understates the entropy of what is loosely bound. They leave out the layer's own vibrations and the entropy of its arrangements.", "°C": [200, 300, 400], "forward": {"rev-vdW-DF2_zero_point_change_to_the_top_eV": -0.12, "rev-vdW-DF2_prefactor_over_the_top_at_300_°C_per_s": "1.1e+11", "log10_rate_constant_per_s": {"rev-vdW-DF2": [2.1, 3.6, 4.7], "r²SCAN+rVV10": [3.0, 4.4, 5.4], "optB88-vdW": [0.6, 2.4, 3.7], "RPBE": [-2.1, 0.1, 1.7], "range": [5.1, 4.3, 3.7], "range_without_RPBE": [2.4, 2.0, 1.7]}}, "backward": {"rev-vdW-DF2_zero_point_change_to_the_top_eV": -0.06, "rev-vdW-DF2_prefactor_over_the_top_at_300_°C_per_s": "1.6e+13", "log10_rate_constant_per_s": {"rev-vdW-DF2": [5.1, 6.6, 7.6], "r²SCAN+rVV10": [4.5, 6.0, 7.2], "optB88-vdW": [4.7, 6.3, 7.3], "RPBE": [6.3, 7.6, 8.4], "range": [1.8, 1.6, 1.2], "range_without_RPBE": [0.6, 0.6, 0.4]}}, "from_the_gas": {"about": "Of an ideal gas that is trapped at every collision, and then either leaves or takes this step, on 15 sites a nm². It assumes a free way to where the path begins, which may be a ready hole in the layer, so the real chance may be orders of magnitude lower.", "collisions_per_site_and_s_at_10_Pa": [20000.0, 18000.0, 17000.0], "log10_chance_per_collision_if_the_way_in_is_free": {"rev-vdW-DF2": [-8.8, -7.5, -6.5], "r²SCAN+rVV10": [-7.5, -6.4, -5.6], "optB88-vdW": [-9.5, -8.0, -7.0], "RPBE": [-16.8, -14.1, -12.1], "range": [9.3, 7.7, 6.5], "range_without_RPBE": [2.0, 1.6, 1.4]}}}, "in_rev-vdW-DF2": {"apart": {"CH4*": "it lies clear of the slab", "CH3*": "C to 1 Ir", "H*": "H to 1 Ir"}, "along_the_path": {"before": {"eV_against_the_top_on_the_structures_mesh": -0.97, "parting_C1–H5_Å": 1.1, "bonded": "it lies clear of the slab"}, "top": {"eV_against_the_top_on_the_structures_mesh": 0.0, "parting_C1–H5_Å": 1.47, "bonded": "C to 1 Ir; H to 1 Ir"}, "after": {"eV_against_the_top_on_the_structures_mesh": -0.58, "parting_C1–H5_Å": 2.49, "bonded": "C to 1 Ir; H to 1 Ir"}}, "at_the_top": {"bonds_to_the_slab_Å": {"C1–Ir(s)": [2.3], "H5–Ir(s)": [1.71]}, "own_bonds_Å": {"C1–H2": 1.09, "C1–H3": 1.1, "C1–H4": 1.1}, "bader_charge_e": -0.01, "bader_charges_e": {"C1": -0.17, "H2": 0.05, "H3": 0.02, "H4": 0.02, "H5": 0.07}, "work_function_eV": {"the_layer_alone": 3.91, "with_it": 3.75}, "wavenumbers_cm-1": "953i 30 154 159 310 422 792 874 1154 1386 1401 1681 2950 3037 3063", "to_the_nearest_spectators_Å": ["H3–H(l) 2.37", "H2–H(l) 2.41", "H4–H(l) 2.48"], "structure_Å": "C1 0.00 0.00 2.23; H2 -1.07 0.20 2.29; H3 0.23 -0.98 2.66; H4 0.54 0.80 2.76; H5 1.09 0.01 1.24; Ir(s) -0.01 0.01 -0.07; H(l) 0.31 -3.33 3.01; H(l) -3.03 1.40 3.00; H(l) 2.73 1.93 2.99"}}, "notes": ["In RPBE the reactant lies above the free molecule at this structure, so barriers and rates from that state mean little there."], "run_times": ["a search for a fragment's layers with the learned potential PET-MAD (156 atoms): 2,555 s on 16 vCPUs (AMD EPYC).", "anneals by molecular dynamics, and relaxations with a learned potential, and not DFT (126 atoms): 113 s on one shared H100.", "relaxations with a learned potential, and not DFT (126 atoms): 1 s on one shared H100.", "rev-vdW-DF2 relaxation of a slab in our DFT code, 4 runs (126 atoms): 66 to 91 s each on 16 vCPUs (AMD EPYC).", "rev-vdW-DF2 single point on a slab in our DFT code, with a search for lower electronic states, 4 runs (126 to 131 atoms): 52 to 589 s each on 16 vCPUs (AMD EPYC).", "a search for a fragment's poses with the learned potential PET-MAD (101 atoms): 83 s on 16 vCPUs (AMD EPYC).", "a search for a step's saddles with the learned potential PET-MAD, 2 runs (101 to 131 atoms): 995 to 2,713 s each on 16 vCPUs (AMD EPYC, Intel Xeon).", "a search for a fragment's poses among spectators with the learned potential PET-MAD (131 atoms): 514 s on 16 vCPUs (Intel Xeon).", "rev-vdW-DF2 search for a saddle and its ends in our DFT code, with the learned potential PET-MAD choosing the steps (131 atoms): 1,885 s on 16 vCPUs (Intel Xeon).", "r²SCAN+rVV10 single point on a slab in our DFT code, with a search for lower electronic states, 2 runs (126 to 131 atoms): 326 to 1,077 s each on 16 vCPUs (AMD EPYC, Intel Xeon).", "optB88-vdW single point on a slab in our DFT code, with a search for lower electronic states, 2 runs (126 to 131 atoms): 90 to 117 s each on 16 vCPUs (AMD EPYC).", "RPBE single point on a slab in our DFT code, with a search for lower electronic states, 2 runs (126 to 131 atoms): 64 to 65 s each on 16 vCPUs (AMD EPYC).", "rev-vdW-DF2 force constants of an adsorbate by finite differences in our DFT code (131 atoms): 753 s on 16 vCPUs (AMD EPYC)."]}